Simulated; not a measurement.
{"formula": "Ag3Cu3P2S8", "space_group": "P1", "property": "point defect", "of": {"defect": "Sr on Ag's site", "site": ["Ag", "1a", 0, 0, 0]}, "method": {"name": "DD-RSH-CAM supercell at one k-point, with the atoms held where r²SCAN left them after a search in PBEsol, and corrected for its size", "program": "VASP 6.6.1, with our DFT code for the band gap and the permittivities, and pydefect 0.10.1 for the correction", "known_error": "Seventeen donors' levels were 0.19 eV from measured ones on average, but the six deeper than 0.1 eV were 0.4 off and the worst 1.7."}, "notes": ["This Sr has its usual valence at a charge of +1, so at −1 the last electrons may be trapped on the host's atoms beside it. Only the nearest neighbours are listed, so longer bonds may be left out.", "The remaining notes are on the crystal's structure and ground state.", "r²SCAN puts Cu's and Ag's filled d levels too high, so such a compound's gap is typically 0.6 to 1.1 eV too narrow, and can close."], "caution": "Some of these results are doubtful; see the notes after them.", "structure": {"cell": {"a": 6.261, "b": 6.365, "c": 7.705, "alpha": 89.59, "beta": 89.63, "gamma": 89.48}, "sites": [["Ag", "1a", 0, 0, 0], ["Ag", "1a", 0.0079, 0.474, 0.7398], ["Ag", "1a", 0.4834, 0.2983, 0.4914], ["Cu", "1a", 0.0023, 0.4863, 0.2464], ["Cu", "1a", 0.4877, 0.8577, 0.7512], ["Cu", "1a", 0.494, 0.8416, 0.2468], ["P", "1a", 0.4944, 0.3482, 0.0019], ["P", "1a", 0.9805, 0.974, 0.4919], ["S", "1a", 0.313, 0.9351, 0.4967], ["S", "1a", 0.3624, 0.5026, 0.2161], ["S", "1a", 0.4001, 0.0326, 1.0012], ["S", "1a", 0.4005, 0.5022, 0.7772], ["S", "1a", 0.821, 0.363, 0.0141], ["S", "1a", 0.8521, 0.8471, 0.7159], ["S", "1a", 0.859, 0.8161, 0.278], ["S", "1a", 0.8894, 0.2846, 0.4752]], "relaxed_in": "r²SCAN", "starting_structure": "a calculated one from the Materials Project"}, "values": {"host_band_gap_eV": 2.78, "stable_charges": null, "transition_levels": [{"charges": "+1/-1", "above_valence_band_eV": null, "below_conduction_band_eV": null}]}, "ground_state": {"method": "r²SCAN", "program": "our DFT code", "energy_above_hull_meV_per_atom": 6, "magnetic_order": "none"}, "notes_on_the_results": {"notes": ["Charges from +1 to −1 were calculated, in a supercell of 64 atoms whose images lie 11.8 Å apart. There, at one mean-value k-point, away from Γ, VASP relaxed 14 defect structures with PBEsol, and then, with r²SCAN, the best at each charge that the defect held. A relaxation stops, often at its first step in the second functional, once it is predicted to gain under 4 meV more in the first or 8 meV in the second, and that gain is counted. One that runs out of steps may have up to 50 meV left. The size correction (after Kumagai and Oba) uses a static permittivity of 9.3 to 9.9 by axis. Of three sites it is on the one that is lowest at a charge of +1, by 0.01 and 0.49 eV in PBEsol. Its other charges were started only there, and on another site its levels may differ.", "VASP then ran DD-RSH-CAM on four of the defect's structures and on the perfect cell, with the atoms held. Those are the states that were stable in r²SCAN or might become so, and the hybrid hasn't tested any other charge. The valence-band top is the perfect cell's highest level, moved by r²SCAN's step from its k-point to the true top, and the gap of 2.8 eV is DD-RSH-CAM's by our DFT code. DD-RSH-CAM's share of exact exchange falls from 100% at short range to 13% at long range, which is the inverse of the crystal's electronic permittivity, and is half way between at 0.4 Å. In our tests DD-RSH-CAM gives Cu₂O its measured gap, but makes those of CuCl, CuBr and CuI 0.5 to 0.8 eV too wide.", "As the Fermi level rises through the gap, the defect's charge seems to go from +1 to −1. (+1/−1) isn't settled: at a charge of 0, the study in r²SCAN, with self-interaction taken out, traps its electron, and the hybrid binds it less than that study does, and by under 0.6 eV if at all, on a structure from that study. Whatever that state's energy, the charges +1 and −1 cross 2.23 eV above the valence-band top and 0.55 eV below the conduction-band bottom, so the donor level is at least that deep. The charge of −1 may not be stable at all, since the state at a charge of 0 may lie lower.", "Counting from the valence-band top, the study from r²SCAN's energies, in HSE06's gap of 2.3 eV, has (+1/−1) at 1.74 eV. That puts (+1/−1) 0.59 eV below HSE06's conduction-band bottom.", "At a charge of +1, it has 5 S at 2.84 to 3.33 Å and 1 Cu at 3.37 Å, where Ag had 4 S at 2.52 to 2.59 Å, and lies 0.7 Å off the site. At a charge of −1, it has 5 S at 2.89 to 3.21 Å, 1 P at 2.94 Å and 3 Cu at 3.44 to 3.47 Å, where Ag had 4 S at 2.52 to 2.59 Å and 1 Cu at 3.64 Å, and lies 1.0 Å off the site, and one S atom has moved 1.1 Å away from the defect's site.", "These further numbers aren't settled. A state at a charge of 0 isn't counted, since a carrier is bound less than in r²SCAN with its self-interaction taken out. If it is counted, then by DD-RSH-CAM's own states, at +1, 0 and −1, the metastable (+1/0) lies 0.28 eV below the conduction-band bottom."]}, "run_times": {"this_property": ["Our DFT code, r²SCAN DFPT permittivity and Born charges with their ground state (16 atoms, 54 k-points, further k-points of its own for the field's response): 1.7 min on 16 vCPUs (AMD EPYC).", "Our DFT code, RPA@r²SCAN dielectric matrix at one q-point with its ground state (16 atoms, 2 k-points, 1,281 empty bands, 150 eV screening cutoff): 31 s on 16 vCPUs (AMD EPYC).", "Our DFT code, DD-RSH-CAM single point (16 atoms, 54 k-points): 3.3 min on 32 vCPUs (AMD EPYC).", "Our DFT code, DD-RSH-CAM's screened stand-in single point with band energies (16 atoms, 54 k-points, bands at 4 k-points): 4.5 min on 32 vCPUs (AMD EPYC).", "Our DFT code, r²SCAN single point (16 atoms, 36 k-points): 21 s on 4 vCPUs (AMD EPYC).", "Our DFT code, HSE06 single point with band energies (16 atoms, 54 k-points, bands at 4 k-points): 3.0 min on 32 vCPUs (AMD EPYC).", "Our DFT code, r²SCAN single point with band energies (16 atoms, 64 k-points, bands at 4 k-points): 13 s on 16 vCPUs (AMD EPYC).", "Our DFT code, r²SCAN DFPT Γ-point phonons, permittivity and Born charges with their ground state (16 atoms, 54 k-points, further k-points of its own for the field's response): 3.4 min on 16 vCPUs (AMD EPYC).", "pydefect, finite-size charge corrections, 22 runs: 2 to 3 s each on 4 vCPUs, summing to 47 s.", "Its runs, timed or not, include those on the perfect crystal, and the semilocal search for the defect's structures."]}}